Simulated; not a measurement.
{"formula": "C15H12FN3O", "space_group": "P2_1", "property": "effective masses", "method": {"name": "r²SCAN+rVV10 without spin–orbit coupling or phonons, as the bare bands' conductivity masses, averaged over each edge's carriers at 300 K", "program": "The DFT code and BoltzTraP2 26.3.1"}, "notes": ["A carrier's mass is the harmonic mean over directions.", "The distance to the next band is the least at one k-point, among the states within 0.1 eV of the edge.", "Values are capped at 50 mₑ. A heavier mass is only rough, and the interpolation's noise can make it far too light.", "Coordinates of k are in the reciprocal axes of the conventional cell.", "The remaining notes are on the crystal's structure and ground state.", "In a crystal of molecules, the gap in r²SCAN+rVV10 was typically 35 to 45% narrower than by G₀W₀ in our tests."], "structure": {"cell": {"a": 5.665, "b": 5.582, "c": 18.936, "beta": 90.02}, "sites": [["C", "2a", 0.0228, 0.0186, 0.3538], ["C", "2a", 0.0485, 0.7769, 0.9112], ["C", "2a", 0.0695, 0.9065, 0.5967], ["C", "2a", 0.0759, 0.9461, 0.8589], ["C", "2a", 0.0997, 0.6219, 0.1464], ["C", "2a", 0.1205, 0.7229, 0.6447], ["C", "2a", 0.1224, 0.3901, 0.4482], ["C", "2a", 0.1466, 0.283, 0.0418], ["C", "2a", 0.2174, 1, 0.3981], ["C", "2a", 0.2633, 0.1876, 0.4439], ["C", "2a", 0.2959, 0.6275, 0.0998], ["C", "2a", 0.322, 0.7557, 0.6939], ["C", "2a", 0.3203, 0.4555, 0.0461], ["C", "2a", 0.3855, 0.5507, 0.7423], ["C", "2a", 0.4088, 0.1166, 0.2101], ["H", "2a", 0.0119, 0.3754, 0.6834], ["H", "2a", 0.1783, 0.6354, 0.9172], ["H", "2a", 0.1836, 0.0622, 0.5955], ["H", "2a", 0.1569, 0.1478, 0.0008], ["H", "2a", 0.1647, 0.5294, 0.4859], ["H", "2a", 0.2255, 0.9486, 0.8234], ["H", "2a", 0.2304, 0.4994, 0.7734], ["H", "2a", 0.2619, 0.188, 0.2404], ["H", "2a", 0.3312, 0.844, 0.3974], ["H", "2a", 0.4284, 0.3921, 0.7106], ["H", "2a", 0.4666, 0.4585, 0.0093], ["H", "2a", 0.459, 0.2487, 0.1706], ["O", "2a", 0.4313, 0.9448, 0.696], ["N", "2a", 0.1216, 0.8048, 0.1925], ["N", "2a", 0.3203, 0.9086, 0.1726], ["N", "2a", 0.4347, 0.8151, 0.1184], ["F", "2a", 0.4517, 0.1723, 0.4869]], "relaxed_in": "r²SCAN+rVV10", "starting_structure": "a measured one from the Crystallography Open Database"}, "values": {"electron_mass_mₑ": 5.5, "electron_masses_by_direction_mₑ": {"along b": 2.5, "along a": 7.0, "along c": "over 50"}, "electron_density_of_states_mass_mₑ": 6.7, "effective_density_of_conduction_states_at_300_K_per_cm3": 4.4e+20, "conduction_bottom_at": "zone-boundary point k = (0.5, 0.5, −0.5)", "distance_to_the_next_conduction_band_eV": 0.0, "hole_mass_mₑ": 4.6, "hole_masses_by_direction_mₑ": {"along b": 1.6, "along a": "over 50", "along c": "over 50"}, "hole_density_of_states_mass_mₑ": 9.4, "effective_density_of_valence_states_at_300_K_per_cm3": 7.3e+20, "valence_top_at": "zone-boundary point k = (0.5, 0.5, 0)", "distance_to_the_next_valence_band_eV": 0.0}, "ground_state": {"method": "r²SCAN+rVV10", "program": "dft", "energy_above_hull_meV_per_atom": 280, "magnetic_order": "none"}, "notes_on_the_results": {"notes": ["The conduction band comes within 0.02 eV of its bottom at the zone-boundary point k = (0.5, 0.5, 0) too.", "Electrons, whose edge lies at the zone-boundary point k = (0.5, 0.5, −0.5): 2.49 mₑ along b, 7.00 along a and 3900 along c, with a harmonic mean of 5.51. Their band comes within 0.02 eV of that edge at the zone-boundary point k = (0.5, 0.5, 0), where the gap counts as direct. Their density-of-states mass, with all bands and valleys, is 6.71 mₑ. Two bands meet at the edge, to within 5 meV.", "Holes, whose edge lies at the zone-boundary point k = (0.5, 0.5, 0): 1.56 mₑ along b, 75 along a and over 9000 along c, with a harmonic mean of 4.59. Their density-of-states mass, with all bands and valleys, is 9.45 mₑ. Two bands meet at the edge, to within 5 meV.", "The remaining notes are on the crystal's structure and ground state.", "Its volume ends 6% smaller than in the measured structure from which it began. The calculation leaves out thermal and zero-point expansion."], "on_the_method": {"known_error": "We have no test on crystals of molecules or on bands as narrow as its electrons' and holes', whose masses depend strongly on the functional, and whose real carriers often hop as small polarons."}}, "run_times": {"this_property": ["r²SCAN+rVV10 single point with band energies, 6 runs (64 atoms, 16 k-points): from 11 s (bands at 2 k-points) to 1.8 min (bands at 320 k-points) on 16 vCPUs (AMD EPYC), summing to 5.8 min.", "BoltzTraP2, band interpolation and Boltzmann transport (64 atoms, 6 bands, 257 irreducible k-points): 3 s on 4 vCPUs (AMD EPYC).", "Together these used 93 vCPU-minutes."]}}